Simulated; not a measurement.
{"formula": "CuGa0.375B0.625Se2", "space_group": "I-42d", "property": "random alloy", "of": {"alloy": "CuGa1-xBxSe2", "x": 0.625}, "method": {"name": "r²SCAN on a special quasirandom cell of 96 atoms, at 0 K and without the entropy of mixing; the gap is HSE06's without spin–orbit coupling, self-consistent on one k-point, plus what a dense mesh adds in the end members, and with degenerate band edges averaged", "program": "The DFT code, and icet 4.0 for the arrangement", "known_error": "In our tests on 14 alloys of tetrahedral semiconductors, the gap (with spin–orbit coupling, where that was calculated) was on average 0.2 eV narrower than the measured one (mostly at low temperature); and outside the nitrides the bowing was on average 0.1 eV off, and usually too small."}, "notes": ["The gap with spin–orbit coupling is HSE06's, less the 0.03 eV that the coupling takes from the end members' gaps in r²SCAN, in proportion.", "The distances are means over each shared site's 4 nearest atoms."], "structure": {"cell": {"a": 5.402, "c": 10.231}, "sites": [["Cu", "4a", 0, 0, 0], [{"Ga": 0.375, "B": 0.625}, "4b", 0, 0, 0.5], ["Se", "8d", 0.2773, 0.25, 0.125]], "relaxed_in": "r²SCAN", "starting_structure": "one between the relaxed CuGaSe2 and CuBSe2, both begun in the structure of CuGaSe2, which is a measured one from the Crystallography Open Database"}, "values": {"band_gap_eV": 2.23, "band_gap_with_spin_orbit_eV": 2.2, "gap_type": "direct", "valence_top_at": "Γ", "conduction_bottom_at": "Γ", "bowing_at_this_x_eV": 1.08, "end_members_gaps_in_this_structure_eV": {"CuGaSe2": 1.35, "CuBSe2": 2.39}, "mixing_energy_meV_per_atom": 26.0, "interaction_parameter_eV_per_shared_site": 0.444, "formation_energy_eV_per_atom": -0.306, "density_g_per_cm3": 5.66, "volume_Å3_per_atom": 18.66, "volume_above_vegards_law_percent": 0.0, "mean_nearest_neighbour_distances_Å": {"Ga–Se": 2.4, "B–Se": 2.11}}, "ground_state": {"method": "r²SCAN", "program": "dft", "energy_above_hull_meV_per_atom": 56}, "notes_on_the_results": {"notes": ["Two conduction states at Γ cross in this series. One is zinc blende's s-like state, which is the lower of the two in CuGaSe2. The cations' order folds the other to Γ from zinc blende's zone boundary, and it's the lower in CuBSe2, whose least gap needn't be at Γ. This cell's edge is the s-like one, by an unfolding of its semilocal levels onto zinc blende, with the shift that HSE06 gives them in the end members. The bowing is taken between the end members' HSE06 gaps to that same state, which are 1.35 eV in CuGaSe2 and 3.17 in CuBSe2.", "Among measured and predicted phases the hull is of Cu2GaSe3 (Cc), BSe (C2/m) and Cu3BSe4 (I-42m), and lies 30 meV per atom below the end members in this structure, from which the mixing energy is taken.", "The structure is the supercell's average, in CuGaSe2's symmetry, and the atoms lie up to 0.33 Å from its sites. A learned potential took the relaxation's first steps, and DFT finished it.", "The formation energy is relative to fcc Cu, α-rhombohedral B, α-Ga and trigonal Se."]}, "run_times": {"this_property": ["r²SCAN single point, 3 runs (8 atoms): from 16 s (75 k-points, spin-polarised) to 24 s (256 k-points) on 4 vCPUs (Intel Xeon), summing to 56 s.", "r²SCAN relaxation (8 atoms, 5×5×5 k-mesh, 5 steps): 35 s on 4 vCPUs (Intel Xeon).", "r²SCAN single point with band energies, 2 runs (8 atoms, 147 k-points): 11 s (bands at 3 k-points) and 34 s (bands at 90 k-points) on 4 vCPUs.", "The learned potential PET-MAD, first guess at the structure, which DFT may not use (8 atoms): 9 s on 4 vCPUs (AMD EPYC).", "r²SCAN single point, 5 runs (8 atoms): from 10 s (96 k-points) to 14 s (288 k-points) on 4 vCPUs, summing to 61 s.", "r²SCAN relaxation, 2 runs (8 atoms, 75 k-points): 10 s (5 steps) and 10 s (6 steps) on 4 vCPUs (Intel Xeon).", "r²SCAN relaxation (96 atoms, 2×2×2 k-mesh, 4 steps): 66 s on 16 vCPUs (AMD EPYC).", "r²SCAN single point with band energies, 4 runs (8 atoms): from 7 s (75 k-points, bands at 3 k-points) to 15 s (75 k-points, bands at 61 k-points) on 4 vCPUs (Intel Xeon), summing to 36 s.", "r²SCAN single point with band energies (96 atoms, 1 k-point, bands at 1 k-point): 12 s on 16 vCPUs (AMD EPYC).", "The learned potential PET-MAD, relaxations of the shaken end members, with the choice of their supercell (96 atoms): 48 s on 4 vCPUs (AMD EPYC).", "HSE06 single point with band energies, 4 runs (8 atoms, bands at 3 k-points): from 9 s (75 k-points) to 17 s (12 k-points) on 16 vCPUs, summing to 57 s.", "icet and the learned potential PET-MAD, search for a special quasirandom structure, and its relaxation to start DFT from (96 atoms): 60 s on 4 vCPUs (AMD EPYC).", "r²SCAN+SOC single point with band energies, 2 runs (8 atoms, 12 k-points, bands at 3 k-points): 15 to 20 s each on 4 vCPUs (Intel Xeon).", "HSE06 single point with unfolded bands (96 atoms, 1 k-point, bands at 1 k-point): 18 min on 32 vCPUs (Intel Xeon).", "HSE06 single point with unfolded bands, 2 runs (8 atoms, 12 k-points, bands at 2 k-points): 66 to 84 s each on 16 vCPUs (Intel Xeon).", "r²SCAN single point with unfolded bands, 3 runs (bands at 2 k-points): from 2 s (8 atoms, 12 k-points) to 4.7 min (96 atoms, 1 k-point) on 16 vCPUs (Intel Xeon), summing to 5.1 min.", "Together these used 13 vCPU-hours.", "Its runs, timed or not, include those on its pure end members."]}}